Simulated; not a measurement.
{"formula": "Hf3MnNi12", "space_group": "P4/mmm", "property": "orbital make-up of the electronic states", "method": {"name": "r²SCAN, with Löwdin's projections of the states", "program": "our DFT code", "known_error": "In our tests on 61 crystals, our DFT code and VASP agreed within 0.05 eV on a centre and 1 point on a share nine times in ten, but another choice of orbitals often changes a share by 10 to 60% of itself, and typically moves a centre by 0.1 eV, or by 0.3 for an early metal's d and 0.7 for a metal's p."}, "notes": ["Our DFT code projects the states on free atoms' orbitals, made orthogonal by Löwdin's method, and our own script averages over energy, so counts and shares are approximate.", "A shell's centre is the mean energy of the middle 80% of its filled states, over all its element's atoms, and its marks are the means around their 10% and 90% points. Its count includes its share of the bonds, so a formally empty shell has one too.", "Energies are from the Fermi level, and states are counted down to −12 eV, or −17 for Hf 5d. A shell may have gaps between its marks, so its centre is a mean and needn't be a level. Weight in a distant band can pull a mark far out, and the centre too.", "Densities of states are of both spins, and are converged to about 5%, except beside narrow peaks and in dips. Those at the Fermi level are averaged over about 0.1 eV, so beside a steep edge they take in its tail.", "The rest of the states lies in shells that aren't named, such as most elements' outer s, or in no orbital, as between the atoms. Most metals' empty p shells aren't projected on, so their neighbours' counts and shares take in part of that weight.", "These states are calculated without spin–orbit coupling, which would split Hf 5d.", "The remaining notes are on the crystal's structure and ground state.", "r²SCAN can give a metal moments that are too large, or that the real one lacks, and can choose the wrong order."], "caution": "The crystal's structure or ground state is in some doubt; see the notes after the results.", "structure": {"cell": {"a": 3.669, "c": 14.579}, "sites": [["Hf", "1a", 0, 0, 0], ["Hf", "2g", 0, 0, 0.2564], ["Mn", "1b", 0, 0, 0.5], ["Ni", "1c", 0.5, 0.5, 0], ["Ni", "1d", 0.5, 0.5, 0.5], ["Ni", "2h", 0.5, 0.5, 0.253], ["Ni", "4i", 0, 0.5, 0.127], ["Ni", "4i", 0, 0.5, 0.3823]], "relaxed_in": "r²SCAN", "starting_structure": "a calculated one from the Alexandria database"}, "values": {"filled_shells": {"Hf 5d": {"electrons_per_atom": 3.3, "centre_eV": -3.34, "lower_mark_eV": -5.1, "upper_mark_eV": -1.2}, "Mn 3d": {"electrons_per_atom": 5.6, "centre_eV": -2.68, "lower_mark_eV": -4.5, "upper_mark_eV": -0.8}, "Ni 3d": {"electrons_per_atom": 8.9, "centre_eV": -2.12, "lower_mark_eV": -3.8, "upper_mark_eV": -0.8}}, "states_at_the_fermi_level_per_eV_per_atom": 0.28, "mean_states_per_eV_per_atom_in_ranges_from_the_fermi_level": {"−1.5 to 0 eV": 1.53, "−0.3 to 0 eV": 0.37, "0 to 0.3 eV": 0.3, "0 to 1.5 eV": 0.56}, "shares_at_the_fermi_level_percent": {"Ni 3d": 69, "Hf 5d": 8, "Mn 3d": 5, "the rest": 18}, "states_at_the_fermi_level_per_eV_per_atom_of_its_element": {"Hf 5d": 0.12, "Mn 3d": 0.24, "Ni 3d": 0.26}}, "ground_state": {"method": "r²SCAN", "program": "our DFT code", "energy_above_hull_meV_per_atom": 33, "magnetic_order": "ferromagnetic", "kind_of_order_is_decided_in_this_method": false}, "notes_on_the_results": {"notes": ["Within 1.5 eV of the Fermi level the density of states, per eV and atom and averaged over about 0.1 eV, is highest (2.77) at −1.45 eV. Within 1.5 eV of the Fermi level it is lowest (0.076) at +0.45 eV.", "The remaining notes are on the crystal's structure and ground state.", "The magnetic order is undecided, since the lowest states are too close to rank with confidence."]}, "run_times": {"this_property": ["Our DFT code, r²SCAN single point with density of states (16 atoms, 300 k-points, 1,620-point k-mesh for the density of states, spin-polarised): 86 s on 16 vCPUs (AMD EPYC)."]}}